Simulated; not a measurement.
{"material": "amorphous SiO₂/largely crystalline HfO₂ with an oxide layer of 75% Sr and 25% Eu", "family": "dipole layers between amorphous silica and largely crystalline hafnia", "design": {"dopant": "Eu", "codopant": "Sr", "share": 75}, "added_cations_1e14_per_cm2": {"Eu": 1.81, "Sr": 5.44}, "method": "Learned potentials made this structure. NEP89 quenched the two films, and PET-MAD relaxed them, and then, with every mass set to 25 u, melted the middle of the stack at 5000 K, held it at 3200 K for 4.5 ps, cooled it to 1400 K in 9 ps and then to 100 K, and relaxed it. r²SCAN in VASP at 420 eV (PAW, Γ point, dipole correction) then relaxed it for up to 12 steps, towards 0.12 eV/Å. Atoms tagged 0 stayed where the potentials put them, and those tagged 2 moved as one body. A threshold shift is the vacuum step of a blank, which is the same stack with a layer of HfO₂, less this stack's. The learned potential is poor for open 4f shells, so it melted Y in place of Eu, and only the DFT relaxation tells the two apart. There Eu is trivalent, with its 4f electrons held in the core, so their levels are left out of the gap. Our DFT code has no PAW file of Eu, Gd or Yb with 4f in the core, so VASP calculated these cells. The undoped ones are our DFT code's.", "check_against_measurements": "This method missed its check: for six elements, differences between mean shifts were 0.32 V off, where 0.25 was allowed and predicting no change gives 0.44. That supports a large change's direction, and not its size. The other quantities are unchecked. No measured shift was compared for Eu. Measured with Sr alone, in other stacks: the most negative of five caps of unknown dose (Kirsch et al., Applied Physics Letters, 2008), whose shifts were 0.25 to 0.6 V in size (Sivasubramani et al., VLSI Symposium 2007).", "limits": "There is no silicon channel, gate metal or fixed charge, and the layer was put at the interface by hand. The potentials have no explicit long-range electrostatics. PET-MAD's energies favour large dipoles more than r²SCAN's do, so it probably exaggerates differences between layers. The slab's free faces can set its gap. The melt's height is fixed by an assumed volume for each oxide, which the added thickness mostly repeats.", "note": "This is one small glass. Its step scatters from glass to glass by 0.6 to 1.2 V, depending on the layer, so only the mean of many is a prediction. A state's shares are of its weight inside VASP's PAW spheres, and another division would give other shares.", "zero_of_the_shifts": "The blank only adds HfO₂ to HfO₂, which should shift nothing, yet its vacuum step lies 0.26 ± 0.05 V from that of the stack with no layer, for an unknown cause. So the zero of these shifts is unsure by about that much, and those from the blank were mostly more negative than the measured ones.", "threshold_shift_of_all_cells_V": {"mean": -1.008, "standard_error": 0.083, "cells": 128, "mean_from_the_stack_with_no_layer": -0.743}, "r2SCAN": {"vacuum_step_hafnia_less_silica_eV": -0.663, "slab_gap_eV": 4.492, "highest_filled_state_shares": {"O": 0.94, "Si": 0.0, "Hf": 0.05, "Eu": 0.01, "Sr": 0.0}, "lowest_empty_state_shares": {"O": 0.15, "Si": 0.0, "Hf": 0.85, "Eu": 0.0, "Sr": 0.0}, "threshold_shift_V": -0.706, "largest_force_left_eV_per_angstrom": 0.756, "dopants": {"Eu": {"effective_coordination_number": 4.83, "oxygen_bond_angstrom": 2.283, "share_of_its_oxygens_on_Si": 0.44, "share_of_its_oxygens_on_Hf": 0.56}, "Sr": {"effective_coordination_number": 5.73, "oxygen_bond_angstrom": 2.564, "share_of_its_oxygens_on_Si": 0.58, "share_of_its_oxygens_on_Hf": 0.42}}, "Si_O_Si_bridges": 43, "oxygens_on_one_Si": 11, "O_O_bonds": 0}, "structure_from_the_learned_potentials": {"cell_angstrom": [10.5, 10.5, 29.0], "elements": "O O Si O O O O Si Si O O Si O O O Si O O Si Si Si O O Si O O O Si O O Si Si O O O O O Si Si O O O Si Si O O Si O O Si O O O O O O O O O Si O Si Si O O O O Si Si O O Si Hf O O O Hf Hf O O O Hf O Hf O Hf Hf O O Hf Hf O O O O Hf O O O O Hf Hf O Hf Hf O O O O O O O O O Hf Hf Hf Hf O O O O O Hf O O Hf O O O O Hf O O O Hf Hf O O O Hf O O O O O Eu O O Sr Sr O Sr O Sr Sr O O O Eu Sr", "tags": "10001011101011000110110111110011001110110101000100010101111001010000100011221212111121222222212221121212211211221112122212211111111212221122122111111111111111111", "positions_angstrom": [[9.228, 4.209, 12.141], [0.514, 7.755, 8.12], [7.578, 5.099, 6.159], [5.448, 2.96, 7.513], [0.064, 9.725, 11.176], [6.96, 9.418, 5.942], [9.363, 6.706, 12.422], [9.611, 2.661, 12.717], [2.624, 0.526, 9.583], [1.35, 4.02, 5.575], [4.911, 9.206, 12.728], [0.034, 3.964, 6.559], [1.182, 1.143, 9.892], [6.26, 6.509, 12.607], [3.249, 5.728, 5.805], [6.077, 6.374, 8.413], [7.47, 6.648, 5.585], [10.007, 6.002, 10.046], [10.065, 0.626, 10.327], [3.808, 7.034, 6.569], [5.133, 2.897, 11.141], [8.206, 10.498, 10.574], [5.039, 7.69, 5.74], [9.528, 5.914, 16.185], [1.844, 7.837, 11.8], [9.801, 1.849, 11.346], [5.862, 9.631, 10.358], [5.506, 5.702, 11.467], [6.71, 7.757, 7.846], [0.316, 5.029, 7.75], [6.788, 0.403, 9.908], [4.475, 9.329, 11.205], [4.504, 6.445, 7.943], [2.979, 3.756, 7.646], [6.165, 1.729, 10.654], [3.401, 10.49, 10.891], [1.183, 5.157, 12.03], [4.164, 3.02, 8.47], [10.173, 5.46, 11.639], [1.98, 10.246, 13.154], [4.05, 3.232, 5.322], [2.029, 6.283, 9.544], [5.555, 2.891, 5.907], [1.077, 9.194, 12.381], [9.461, 0.794, 8.753], [3.743, 1.508, 8.878], [9.966, 0.881, 7.223], [8.085, 8.823, 13.498], [0.534, 10.145, 6.911], [2.902, 4.169, 6.055], [2.411, 9.718, 8.65], [6.169, 6.226, 10.022], [6.595, 4.036, 5.395], [5.998, 4.155, 11.762], [0.008, 2.388, 6.947], [0.643, 0.47, 19.218], [0.185, 8.591, 13.645], [3.84, 5.798, 11.573], [3.963, 7.981, 10.428], [0.559, 6.25, 8.761], [9.084, 4.483, 5.993], [9.292, 7.787, 13.643], [1.488, 8.949, 7.565], [4.522, 3.725, 9.857], [8.576, 0.774, 6.413], [6.12, 1.372, 5.732], [6.996, 5.216, 7.694], [7.029, 0.372, 6.668], [2.8, 6.913, 10.843], [2.605, 8.134, 6.679], [6.599, 0.377, 8.292], [6.583, 7.89, 6.221], [6.855, 2.004, 17.292], [10.138, 8.653, 18.27], [6.448, 5.694, 23.67], [1.528, 0.446, 21.864], [4.048, 3.999, 19.407], [2.64, 9.193, 22.146], [5.802, 5.219, 15.985], [9.305, 3.944, 21.665], [6.334, 7.657, 17.066], [1.416, 5.548, 18.269], [5.292, 3.347, 18.001], [9.121, 4.075, 19.443], [4.005, 2.196, 23.634], [1.514, 9.527, 18.163], [0.053, 0.443, 23.251], [4.059, 0.447, 21.67], [9.254, 2.196, 23.625], [2.642, 2.196, 22.155], [7.889, 5.693, 22.142], [9.252, 5.699, 23.621], [6.449, 9.189, 23.67], [3.312, 2.179, 19.938], [1.196, 2.194, 23.678], [5.304, 0.44, 23.255], [4.056, 3.943, 21.671], [8.402, 2.223, 20.048], [6.883, 0.047, 16.196], [6.775, 3.941, 21.863], [3.886, 7.442, 19.552], [5.303, 7.441, 23.248], [0.985, 10.268, 16.366], [5.303, 3.942, 23.256], [7.891, 2.193, 22.148], [0.014, 5.991, 19.656], [2.775, 5.588, 20.015], [1.526, 3.944, 21.864], [7.909, 5.739, 19.965], [5.14, 8.915, 19.17], [9.303, 7.443, 21.659], [6.776, 0.442, 21.86], [8.23, 9.211, 20.007], [0.599, 5.989, 16.519], [4.232, 3.698, 16.033], [0.051, 3.944, 23.253], [5.505, 9.452, 17.134], [2.639, 5.696, 22.148], [1.195, 5.696, 23.672], [9.307, 0.448, 21.663], [9.144, 7.11, 15.115], [4.053, 7.441, 21.664], [6.448, 2.19, 23.674], [4.164, 0.339, 19.538], [2.966, 4.322, 17.682], [0.238, 3.806, 18.348], [9.23, 0.443, 19.455], [2.414, 7.495, 18.159], [0.456, 2.746, 13.63], [2.757, 9.269, 20.052], [3.374, 10.456, 17.738], [0.05, 7.443, 23.245], [5.854, 0.765, 18.512], [1.522, 7.444, 21.853], [4.006, 9.192, 23.62], [7.889, 9.192, 22.14], [6.623, 5.683, 17.678], [8.351, 2.154, 13.596], [6.773, 7.443, 21.853], [1.197, 9.19, 23.67], [9.118, 7.387, 19.471], [9.255, 9.194, 23.616], [4.004, 5.696, 23.626], [7.766, 3.84, 17.955], [9.075, 4.516, 15.596], [3.61, 4.866, 14.549], [2.714, 0.173, 15.108], [5.898, 2.512, 15.569], [4.058, 2.491, 12.232], [7.246, 4.318, 14.019], [6.568, 0.368, 13.736], [8.786, 1.144, 17.594], [4.761, 7.169, 14.416], [8.665, 6.374, 17.546], [9.114, 9.495, 16.156], [7.723, 8.111, 11.088], [2.878, 2.358, 15.284], [5.165, 5.866, 19.091], [4.364, 9.293, 15.541], [2.437, 3.669, 13.166], [0.092, 2.615, 16.175]]}, "structure_after_r2SCAN": {"cell_angstrom": [10.5, 10.5, 29.0], "elements": "O O Si O O O O Si Si O O Si O O O Si O O Si Si Si O O Si O O O Si O O Si Si O O O O O Si Si O O O Si Si O O Si O O Si O O O O O O O O O Si O Si Si O O O O Si Si O O Si Hf O O O Hf Hf O O O Hf O Hf O Hf Hf O O Hf Hf O O O O Hf O O O O Hf Hf O Hf Hf O O O O O O O O O Hf Hf Hf Hf O O O O O Hf O O Hf O O O O Hf O O O Hf Hf O O O Hf O O O O O Eu O O Sr Sr O Sr O Sr Sr O O O Eu Sr", "tags": "10001011101011000110110111110011001110110101000100010101111001010000100011221212111121222222212221121212211211221112122212211111111212221122122111111111111111111", "positions_angstrom": [[9.282, 4.325, 12.045], [0.514, 7.755, 8.12], [7.578, 5.099, 6.159], [5.448, 2.96, 7.513], [0.048, 9.793, 11.127], [6.96, 9.418, 5.942], [9.341, 6.839, 12.306], [9.664, 2.79, 12.644], [2.597, 0.55, 9.553], [1.35, 4.02, 5.575], [4.735, 9.5, 12.852], [0.034, 3.964, 6.559], [1.17, 1.204, 9.826], [6.192, 6.702, 12.542], [3.249, 5.728, 5.805], [6.077, 6.374, 8.413], [7.47, 6.648, 5.585], [9.954, 6.07, 9.98], [10.065, 0.692, 10.307], [3.808, 7.034, 6.569], [5.208, 2.99, 11.13], [8.183, 10.565, 10.564], [5.039, 7.69, 5.74], [9.598, 6.132, 15.876], [1.778, 7.927, 11.837], [9.784, 1.939, 11.28], [5.817, 9.746, 10.472], [5.462, 5.813, 11.456], [6.71, 7.757, 7.846], [0.316, 5.029, 7.75], [6.769, 0.465, 9.906], [4.405, 9.429, 11.292], [4.504, 6.445, 7.943], [2.979, 3.756, 7.646], [6.247, 1.854, 10.594], [3.32, 10.539, 10.884], [1.216, 5.376, 11.894], [4.164, 3.02, 8.47], [10.173, 5.598, 11.571], [1.924, 10.387, 13.09], [4.05, 3.232, 5.322], [2.025, 6.341, 9.536], [5.555, 2.891, 5.907], [1.024, 9.296, 12.379], [9.461, 0.794, 8.753], [3.743, 1.508, 8.878], [9.966, 0.881, 7.223], [8.009, 9.015, 13.175], [0.534, 10.145, 6.911], [2.902, 4.169, 6.055], [2.411, 9.718, 8.65], [6.152, 6.267, 10.007], [6.595, 4.036, 5.395], [6.024, 4.283, 11.732], [0.008, 2.388, 6.947], [0.554, 1.005, 18.82], [0.067, 8.757, 13.629], [3.796, 5.767, 11.537], [3.944, 8.0, 10.63], [0.559, 6.25, 8.761], [9.084, 4.483, 5.993], [9.164, 7.965, 13.484], [1.488, 8.949, 7.565], [4.505, 3.746, 9.852], [8.576, 0.774, 6.413], [6.12, 1.372, 5.732], [6.996, 5.216, 7.694], [7.029, 0.372, 6.668], [2.7, 6.915, 10.927], [2.605, 8.134, 6.679], [6.599, 0.377, 8.292], [6.583, 7.89, 6.221], [6.878, 2.455, 16.979], [10.038, 9.159, 17.819], [6.347, 6.282, 23.249], [1.428, 1.034, 21.443], [3.94, 4.548, 19.059], [2.539, 9.781, 21.725], [5.793, 5.806, 15.83], [9.205, 4.533, 21.245], [7.037, 8.146, 17.5], [1.322, 6.14, 17.936], [5.256, 3.814, 17.78], [9.118, 4.691, 19.044], [3.905, 2.784, 23.214], [1.419, 10.024, 17.837], [-0.047, 1.031, 22.83], [3.958, 1.035, 21.249], [9.154, 2.784, 23.205], [2.542, 2.784, 21.734], [7.789, 6.282, 21.721], [9.152, 6.287, 23.201], [6.349, 9.777, 23.25], [3.189, 2.75, 19.562], [1.096, 2.782, 23.257], [5.204, 1.029, 22.834], [3.956, 4.531, 21.25], [8.333, 2.805, 19.641], [6.94, 0.464, 15.848], [6.675, 4.53, 21.442], [3.791, 7.987, 19.172], [5.202, 8.029, 22.828], [1.03, 10.729, 16.002], [5.203, 4.53, 22.835], [7.791, 2.781, 21.727], [-0.118, 6.618, 19.254], [2.667, 6.173, 19.624], [1.426, 4.532, 21.444], [7.774, 6.25, 19.57], [5.039, 9.48, 18.883], [9.203, 8.031, 21.238], [6.675, 1.031, 21.44], [8.125, 9.818, 19.592], [0.642, 6.565, 16.118], [4.251, 4.136, 15.832], [-0.05, 4.532, 22.833], [5.932, 9.789, 17.092], [2.539, 6.284, 21.728], [1.095, 6.285, 23.251], [9.207, 1.036, 21.242], [8.826, 7.247, 14.9], [3.953, 8.03, 21.244], [6.348, 2.778, 23.254], [4.044, 0.915, 19.112], [2.912, 4.867, 17.327], [0.275, 4.354, 18.063], [9.16, 1.024, 19.097], [2.33, 8.046, 17.79], [0.551, 2.862, 13.476], [2.665, 9.834, 19.646], [3.134, 11.162, 17.42], [-0.05, 8.032, 22.825], [5.816, 1.207, 18.127], [1.422, 8.033, 21.433], [3.906, 9.78, 23.2], [7.789, 9.781, 21.72], [6.664, 6.062, 17.551], [8.407, 2.317, 13.53], [6.673, 8.031, 21.432], [1.097, 9.779, 23.25], [8.882, 7.983, 18.935], [9.154, 9.783, 23.195], [3.904, 6.285, 23.205], [7.696, 4.253, 17.612], [9.39, 4.682, 15.262], [3.582, 5.205, 14.342], [2.963, 0.397, 14.924], [5.944, 3.044, 15.319], [4.229, 2.47, 12.262], [7.363, 4.64, 13.934], [6.638, 0.627, 13.378], [8.779, 1.651, 17.218], [4.637, 7.454, 14.314], [8.796, 6.398, 17.294], [9.261, 10.072, 15.628], [7.779, 8.15, 10.821], [3.04, 2.666, 15.104], [5.055, 6.418, 18.74], [4.545, 9.361, 15.82], [2.535, 3.808, 13.011], [0.408, 2.853, 16.102]]}, "run_times": ["melt and quench of 2 cells with the learned potential PET-MAD, 64 runs (161 atoms): 1,931 to 5,747 s each on 4 vCPUs (AMD EPYC, Intel Xeon).", "r²SCAN relaxation in VASP, 128 runs (161 atoms): 1,063 to 5,224 s each on 16 vCPUs (AMD EPYC, Intel Xeon).", "HSE06 single point in VASP, 4 runs (161 atoms): 1,303 to 2,457 s each on 16 vCPUs (AMD EPYC, Intel Xeon)."]}